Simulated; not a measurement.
{"formula": "C14H9N3O3", "space_group": "P2_1", "property": "band gap", "method": {"name": "HSE06, without phonons or spin–orbit coupling, but for the values that name the coupling", "program": "dft", "known_error": ""}, "notes": ["HSE06's band edges were sought on its k-mesh, at points where the ground state's bands lie at or near their edges, and where its own levels pointed to a narrower gap. So a place that symmetry doesn't fix is usually taken from those bands, and is only rough.", "Coordinates of k are in the reciprocal axes of the conventional cell."], "structure": {"cell": {"a": 5.874, "b": 5.417, "c": 17.93, "beta": 93.38}, "sites": [["C", "2a", 0.0288, -0.0058, 0.4116], ["C", "2a", 0.0514, 0.1642, 0.3555], ["C", "2a", 0.0729, 0.9872, 0.1712], ["C", "2a", 0.0778, 0.1114, 0.8857], ["C", "2a", 0.0884, 0.302, 0.8341], ["C", "2a", 0.1028, 0.6038, 0.0676], ["C", "2a", 0.1209, 0.8404, 0.6602], ["C", "2a", 0.1624, 0.5, 0.5445], ["C", "2a", 0.2529, 0.9698, 0.1247], ["C", "2a", 0.2701, 0.1534, 0.7303], ["C", "2a", 0.2726, 0.782, 0.0729], ["C", "2a", 0.3144, 0.8463, 0.6159], ["C", "2a", 0.3309, 0.6738, 0.5577], ["C", "2a", 0.4628, 0.1657, 0.6858], ["H", "2a", 0.0592, 0.1405, 0.2093], ["H", "2a", 0.1125, 0.4564, 0.027], ["H", "2a", 0.1597, 0.8556, 0.4227], ["H", "2a", 0.2011, 0.1695, 0.3231], ["H", "2a", 0.1747, 0.3685, 0.4994], ["H", "2a", 0.2086, 0.9703, 0.8885], ["H", "2a", 0.4165, 0.7763, 0.0382], ["H", "2a", 0.4034, 0.7999, 0.3009], ["H", "2a", 0.4773, 0.6816, 0.5236], ["O", "2a", 0.27, 0.3164, 0.7881], ["O", "2a", 0.4325, 0.2982, 0.1849], ["O", "2a", 0.4258, 0.6581, 0.9155], ["N", "2a", 0.1022, 1.0006, 0.7181], ["N", "2a", 0.4314, 0.1552, 0.1321], ["N", "2a", 0.4836, 0.0163, 0.6297]], "relaxed_in": "r²SCAN+rVV10", "starting_structure": "a measured one from the Crystallography Open Database"}, "values": {"band_gap_eV": 3.03, "gap_type": "indirect", "valence_top_at": "Γ", "conduction_bottom_at": "zone-boundary point k = (0.5, 0, 0)", "least_direct_gap_eV": 3.13, "least_direct_gap_at": "near k = (0.21, 0.39, −0.45)", "band_gap_with_spin_orbit_eV": 3.03}, "ground_state": {"method": "r²SCAN+rVV10", "program": "dft", "energy_above_hull_meV_per_atom": 372, "band_gap_eV": 2.21, "magnetic_order": "none"}, "notes_on_the_results": {"notes": ["Spin–orbit coupling doesn't change the gap in r²SCAN on this structure, and so is taken not to change HSE06's."]}, "run_times": {"this_property": ["HSE06 single point with band energies (58 atoms, 18 k-points, bands at 8 k-points): 33 s on 32 vCPUs (AMD EPYC).", "r²SCAN single point, 2 runs (58 atoms): 13 s (18 k-points) and 26 s (80 k-points) on 16 vCPUs (Intel Xeon).", "r²SCAN single point with band energies, 2 runs (58 atoms, 18 k-points): 25 s (bands at 37 k-points) and 33 s (bands at 54 k-points) on 16 vCPUs (Intel Xeon).", "r²SCAN+SOC single point with band energies (58 atoms, 18 k-points, with a search for the band edges over many further k-points): 2.7 min on 16 vCPUs (Intel Xeon).", "Together these used 87 vCPU-minutes.", "Of these, the runs added for a study of the band edges with spin–orbit coupling (methods run: r²SCAN, r²SCAN+SOC) used 70 vCPU-minutes.", "A calculation may also rest on runs that weren't added for it."]}}